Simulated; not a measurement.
{"formula": "Ti6CuAl5", "space_group": "Cmmm", "property": "a calculation that gave no result", "of": {"calculation": "magnetocrystalline anisotropy", "settings": {"functional": "r2SCAN", "self-consistent": false}}, "method": {"name": "magnetocrystalline anisotropy, for the crystal as relaxed in r²SCAN", "program": "dft"}, "notes": ["The remaining notes are on the crystal's structure and ground state.", "r²SCAN can give a metal moments that are too large, or that the real one lacks, and can choose the wrong order."], "structure": {"cell": {"a": 3.935, "b": 11.742, "c": 8.264}, "sites": [["Ti", "4k", 0, 0, 0.2522], ["Ti", "8n", 0, 0.3337, 0.2434], ["Cu", "2b", 0.5, 0, 0], ["Al", "2c", 0.5, 0, 0.5], ["Al", "4i", 0, 0.1584, 0], ["Al", "4j", 0, 0.1675, 0.5]], "relaxed_in": "r²SCAN", "starting_structure": "a calculated one from the Alexandria database"}, "ground_state": {"method": "r²SCAN", "program": "dft", "energy_above_hull_meV_per_atom": 12, "magnetic_order": "antiferromagnetic"}, "notes_on_the_results": {"notes": ["The anisotropy is not settled, since the spins' response to spin–orbit coupling could not be solved."]}, "run_times": {"this_calculation": ["r²SCAN single point with force-theorem magnetic anisotropy, stopped by an error (12 atoms, 300 k-points, spin-polarised): 4.0 min on 16 vCPUs (AMD EPYC)."]}}